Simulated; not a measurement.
{"formula": "Ba3Mn2WO9", "space_group": "P-3m1", "property": "magnetocrystalline anisotropy and orbital moments", "method": {"name": "r²SCAN with spin–orbit coupling, by second variation with a local stand-in for r²SCAN's exchange–correlation kernel in the spins' response", "program": "dft", "known_error": "On 20 ferromagnetic metals in our tests, given their measured structures and orders, it had the measured easy direction for 15 and the anisotropy constant within a factor of two for 10, but another order can reverse its sign."}, "notes": ["These values belong to the calculated collinear order, which may well not be the real one, and another order would have others.", "The finest k-mesh has 1,944 points, with 115 empty bands and a smearing of 0.1 eV.", "The remaining notes are on the crystal's structure and ground state.", "r²SCAN+U can choose the wrong magnetic order, or give one to a crystal that really has none."], "caution": "The crystal's structure or ground state is in some doubt; see the notes after the results.", "structure": {"cell": {"a": 5.703, "c": 7.02}, "sites": [["Ba", "1a", 0, 0, 0], ["Ba", "2d", "1/3", "2/3", 0.324], ["Mn", "2d", "1/3", "2/3", 0.8448], ["W", "1b", 0, 0, 0.5], ["O", "3e", 0.5, 0, 0], ["O", "6i", 0.1597, 0.8403, 0.6581]], "relaxed_in": "r²SCAN+U (U = 1.7 eV on Mn and 3 eV on W)", "starting_structure": "a calculated one from the Alexandria database"}, "values": {"anisotropy_constant_MJ_per_m3": null}, "ground_state": {"method": "r²SCAN+U", "program": "dft", "energy_above_hull_meV_per_atom": 10, "magnetic_order": "ferromagnetic", "kind_of_order_is_decided_in_this_method": false}, "notes_on_the_results": {"notes": ["None of the figures below is given as a value, since it is an oxide or a halide that comes out as a metal, which is often false and then spoils the anisotropy.", "Spin–orbit coupling is added to the collinear state by second variation. In r²SCAN the spin moments within atomic spheres are Mn 3.43 μB. This calculation leaves out the U, so its moments and gap differ from the ground state's. The net spin moment gives μ₀M = 0.47 T.", "The easy axis comes out as c. Spins at right angles to it, along a, cost 0.0356 meV per magnetic atom more, so K = 0.058 MJ/m³, to within about 0.005 from the k-points and their smearing.", "Orbital moments within atomic spheres, in second variation, with the spins along c and then along a, and positive where parallel to the atom's spin: Mn −0.012 and −0.012; W −0.008 and −0.008 μB.", "The remaining notes are on the crystal's structure and ground state.", "The Mn ions lie on a symmetry axis and, by a rough count from the net moment, may have their d level partly filled, and no run started from a Jahn–Teller distortion that alternates from ion to ion. So r²SCAN+U could have missed a gap that needs such a distortion, or an order of the orbitals or charges.", "The crystal comes out as a metal with its U, which suits insulators: a U favours moments, and an order of charges or orbitals that would open a gap can be missed."]}, "run_times": {"this_property": ["r²SCAN single point with force-theorem magnetic anisotropy, 2 runs (15 atoms, 243 k-points, spin-polarised): 33 s and 92 s (1,944-point k-mesh for the non-self-consistent bands) on 16 vCPUs (AMD EPYC).", "pymatgen, Ewald sums of magnetic dipoles: 1 s on 4 vCPUs (Intel Xeon).", "Together these used 33 vCPU-minutes."]}}